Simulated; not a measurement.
{"formula": "NbRu3", "space_group": "Pm-3m", "property": "vacancy", "of": {"defect": "Nb vacancy", "ends_as": "Ru on Nb's site, 4.7 Å from a vacancy of Ru", "charge": 0}, "method": {"name": "r²SCAN supercell, relaxed in a fixed cell", "program": "dft", "known_error": "In 25 pure metals the vacancy's energy was 0.3 eV from the measured one on average and up to 1.1 eV off; no alloy or metallic compound was checked, and of magnetic compounds only two oxides, whose O vacancies were 0.3 and 0.9 eV too high."}, "notes": ["Those differ slightly, which adds to the error of any difference between the runs, and can by itself fail a check.", "It is in a supercell of 48 atoms that repeats every 9.5 Å.", "In the compound the chemical potential of Nb is at most its element's, and wherever it is lower, the vacancy costs less by as much."], "values": {"formation_energy_with_its_atom_put_in_its_element_eV": 3.47, "the_same_with_no_atom_moved_eV": 4.86, "element_as": "bcc Nb (space group Im-3m)", "change_of_net_moment_muB": 0.0}, "structure": {"cell": {"a": 3.872}, "sites": [["Nb", "1a", 0, 0, 0], ["Ru", "3c", 0, 0.5, 0.5]], "relaxed_in": "r²SCAN", "starting_structure": "a calculated one from the Materials Project"}, "ground_state": {"method": "r²SCAN", "program": "dft", "energy_above_hull_meV_per_atom": null, "magnetic_order": "none"}, "notes_on_the_results": {"notes": ["Relaxing moves the nearest atoms: 12 Ru by 0.06 Å inwards on average. One Ru atom moves into the empty site and leaves its own, so the defect is an antisite, 4.7 Å from a vacancy of Ru. The distances that shorten by 0.4 Å or more, to under 3.6 Å, are 2 Ru–Ru from 7.24 to 2.65 Å, 2 Ru–Ru from 5.48 to 2.67 Å, 1 Ru–Ru from 6.71 to 2.67 Å, 2 Ru–Ru from 6.12 to 2.68 Å, 1 Ru–Ru from 3.87 to 2.67 Å and 2 Ru–Ru from 4.74 to 2.68 Å.", "A learned potential (PET-OMat) gave DFT its first guess, and found no other low minimum by pushing the atoms around this vacancy. The potential also relaxed nearby atoms of other elements into the empty site. Only its lowest result was a further starting structure for DFT, with one Ru moved in from 4.7 Å away, though the nearest Ru lies at 2.7 Å. That led to the lowest form. A form with the site still empty could persist behind a barrier, which wasn't calculated. Such a search can miss a still lower form. Also relaxed: the same site from its first guess, 1.01 eV higher (its largest move is Ru's 0.13 Å)."]}, "run_times": {"this_property": ["The learned potential PET-OMat, relaxations of a supercell with a vacancy (47 atoms, 1 defect position): 20 s on 16 vCPUs (Intel Xeon).", "r²SCAN relaxation in a fixed cell (47 atoms, 3×3×3 k-mesh, 3 steps): 77 s on 16 vCPUs (AMD EPYC).", "r²SCAN single point, 4 runs (47 atoms): from 29 s (3×3×3 k-mesh) to 5.2 min (3×3×3 k-mesh, spin-polarised) on 16 vCPUs (AMD EPYC), summing to 13 min.", "r²SCAN single point, 2 runs (4 atoms): 5 s (324 k-points) and 30 s (2,592 k-points) on 4 vCPUs (Intel Xeon).", "r²SCAN relaxation in a fixed cell, 2 runs (3×3×3 k-mesh, 4 steps): 2.1 min (47 atoms) and 3.3 min (48 atoms) on 16 vCPUs (Intel Xeon).", "r²SCAN single point, 3 runs (47 atoms): from 2.2 min (3×3×3 k-mesh, spin-polarised) to 7.4 min (6×6×6 k-mesh) on 16 vCPUs (Intel Xeon), summing to 15 min.", "Together these used 9.4 vCPU-hours.", "Its runs, timed or not, include those on the perfect crystal, but not any shared ones behind its element's energy.", "Besides those, the learned potential PET-OMat, relaxations with an atom of another element moved into the empty site: 4 min on 16 vCPUs (AMD EPYC), for 64 vacancies at once."]}}